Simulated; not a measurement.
{"formula": "Ce6CrSi2S14", "space_group": "P1", "property": "band gap", "method": {"name": "HSE06, without phonons or spin–orbit coupling", "program": "dft", "known_error": "In our tests HSE06 gave no result for about one crystal in 500."}, "notes": ["The remaining notes are on the crystal's structure and ground state.", "r²SCAN leaves the 4f electron of trivalent Ce at the Fermi level, which can make an insulator a metal. A partly filled 4f shell has several states in r²SCAN, and a calculation can end in one that is up to 0.1 eV per atom above the lowest.", "Beside the open 4f shell of trivalent Ce, Eu or Yb, the gap in r²SCAN usually opens at the 4f levels, and was 4 to 8 times too narrow in our tests on five oxides.", "r²SCAN can choose the wrong magnetic order, or give one to a crystal that really has none."], "caution": "The crystal's structure or ground state is in some doubt; see the notes after the results.", "structure": {"cell": {"a": 5.757, "b": 10.175, "c": 10.282, "alpha": 119.43, "beta": 90.31, "gamma": 90.04}, "sites": [["Ce", "1a", 0, 0, 0], ["Ce", "1a", 0.0007, 0.5222, 0.1062], ["Ce", "1a", 0.0035, 0.4084, 0.5124], ["Ce", "1a", 0.5038, 0.876, 0.2346], ["Ce", "1a", 0.5061, 0.2876, 0.7477], ["Ce", "1a", 0.5084, 0.7658, 0.6432], ["Cr", "1a", 0.2387, 0.643, 0.8723], ["Si", "1a", 0.0933, 0.9753, 0.5419], ["Si", "1a", 0.5854, 0.3122, 0.2059], ["S", "1a", 0.0071, 0.7224, 0.7185], ["S", "1a", 0.009, 0.4084, 0.793], ["S", "1a", 0.2213, 0.3098, 0.2044], ["S", "1a", 0.231, 0.7552, 0.402], ["S", "1a", 0.2315, 0.1195, 0.4653], ["S", "1a", 0.233, 0.0531, 0.7602], ["S", "1a", 0.4696, 0.5614, 0.0256], ["S", "1a", 0.4696, 0.8782, 0.9576], ["S", "1a", 0.4858, 0.4778, 0.6196], ["S", "1a", 0.7241, 0.2354, 0.9879], ["S", "1a", 0.7253, 0.1657, 0.2795], ["S", "1a", 0.7261, 0.5322, 0.3468], ["S", "1a", 0.7288, 0.9776, 0.5439], ["S", "1a", 0.9912, 0.8109, 0.1282]], "relaxed_in": "r²SCAN", "starting_structure": "a guess, made by putting other elements into another crystal's structure, and relaxing or resizing it with learned potentials"}, "values": {"band_gap_eV": null}, "ground_state": {"method": "r²SCAN", "program": "dft", "energy_above_hull_meV_per_atom": 0, "band_gap_eV": 0.42, "magnetic_order": "ferromagnetic", "kind_of_order_is_decided_in_this_method": false}, "notes_on_the_results": {"notes": ["HSE06 gave no result. The electrons did not reach self-consistency.", "The remaining notes are on the crystal's structure and ground state.", "The crystal's relaxation began in space group P3 with 23 atoms in the primitive cell, and didn't keep that symmetry.", "The magnetic order is undecided, since an order that lay near or below parallel spins in rougher runs has no final run on this structure."]}, "run_times": {"this_property": ["HSE06 single point with band energies, with its SCF unconverged, 2 runs (23 atoms, 12 k-points, bands at 4 k-points, spin-polarised): 2.2 to 3.5 min each on 16 vCPUs (AMD EPYC).", "PBEsol+U single point, with its SCF unconverged, 2 runs (23 atoms, 8 k-points, spin-polarised): 10 to 13 min each on 4 vCPUs (AMD EPYC).", "PBEsol+U single point, with its SCF unconverged (23 atoms, 8 k-points, spin-polarised): 11 min on 16 vCPUs (AMD EPYC).", "HSE06 single point, with its SCF unconverged, 2 runs (23 atoms, 12 k-points, spin-polarised): 3.0 to 8.3 min each on 16 vCPUs (AMD EPYC).", "Together these used 9.1 vCPU-hours."]}}